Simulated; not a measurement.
{"material": "amorphous SiO₂/largely crystalline HfO₂ with an oxide layer of 75% Ti and 25% Ta", "family": "dipole layers between amorphous silica and largely crystalline hafnia", "design": {"dopant": "Ti", "codopant": "Ta", "share": 25}, "added_cations_1e14_per_cm2": {"Ta": 1.81, "Ti": 5.44}, "method": "Learned potentials made this structure. NEP89 quenched the two films, and PET-MAD relaxed them, and then, with every mass set to 25 u, melted the middle of the stack at 5000 K, held it at 3200 K for 4.5 ps, cooled it to 1400 K in 9 ps and then to 100 K, and relaxed it. r²SCAN at 500 eV (PAW, Γ point, dipole correction) then relaxed it for up to 12 steps, towards 0.12 eV/Å. Atoms tagged 0 stayed where the potentials put them, and those tagged 2 moved as one body. The undoped stacks' and crystalline oxides' values were calculated beforehand in the DFT code, with the same PAW files. A threshold shift is the vacuum step of a blank, which is the same stack with a layer of HfO₂, less this stack's.", "check_against_measurements": "This method missed its check: for six elements, differences between mean shifts were 0.32 V off, where 0.25 was allowed and predicting no change gives 0.44. That supports a large change's direction, and not its size. The other quantities are unchecked. Measured with Ti alone, in other stacks: about +0.25 V for 1 nm of its oxide (Maeng et al., Applied Physics Letters 96, 082905, 2010).", "limits": "There is no silicon channel, gate metal or fixed charge, and the layer was put at the interface by hand. The potentials have no explicit long-range electrostatics. PET-MAD's energies favour large dipoles more than r²SCAN's do, so it probably exaggerates differences between layers. The slab's free faces can set its gap. The melt's height is fixed by an assumed volume for each oxide, which the added thickness mostly repeats.", "note": "This is one small glass. Its step scatters from glass to glass by 0.6 to 1.2 V, depending on the layer, so only the mean of many is a prediction. A state's shares are as the DFT code divides it among the atoms, and another division would give other shares.", "zero_of_the_shifts": "The blank only adds HfO₂ to HfO₂, which should shift nothing, yet its vacuum step lies 0.26 ± 0.05 V from that of the stack with no layer, for an unknown cause. So the zero of these shifts is unsure by about that much, and those from the blank were mostly more negative than the measured ones.", "threshold_shift_of_all_cells_V": {"mean": -0.002, "standard_error": 0.066, "cells": 128, "mean_from_the_stack_with_no_layer": 0.263}, "r2SCAN": {"vacuum_step_hafnia_less_silica_eV": -1.488, "slab_gap_eV": 2.857, "highest_filled_state_shares": {"Si": 0.0, "O": 0.95, "Hf": 0.04, "Ti": 0.01, "Ta": 0.0}, "lowest_empty_state_shares": {"Si": 0.0, "O": 0.2, "Hf": 0.04, "Ti": 0.76, "Ta": 0.0}, "threshold_shift_V": -0.04, "largest_force_left_eV_per_angstrom": 0.119, "dopants": {"Ta": {"effective_coordination_number": 5.19, "oxygen_bond_angstrom": 1.946, "share_of_its_oxygens_on_Si": 0.27, "share_of_its_oxygens_on_Hf": 0.73}, "Ti": {"effective_coordination_number": 4.12, "oxygen_bond_angstrom": 1.853, "share_of_its_oxygens_on_Si": 0.09, "share_of_its_oxygens_on_Hf": 0.86}}, "Si_O_Si_bridges": 44, "oxygens_on_one_Si": 8, "O_O_bonds": 0}, "structure_from_the_learned_potentials": {"cell_angstrom": [10.5, 10.5, 29.0], "elements": "Si O O O O O O O O O Si O Si O O Si Si Si O O O O Si O O O O O Si O O Si O O O Si Si O O O O O O O O Si O Si O O Si Si Si O Si Si Si Si O O Si O O Si O O O Si O O Si O O O Hf Hf Hf O O Hf Hf O O O O Hf O O O Hf O O Hf O O O Hf O O Hf Hf Hf O Hf O O O O Hf O Hf O O O Hf Hf O O O O Hf O Hf O Hf O O O O Hf O O O O O O O Hf O O O O Hf Hf Ti O O O O O O O O O O Ti O O Ti O Ti Ti O O Ta Ta O O Ti", "tags": "1011111110001011000010010010010011111100010010001011111110001100110001112112111111112222111212121212212112212222211121222121221212221121112112221111111111111111111111111", "positions_angstrom": [[6.535, 4.225, 11.483], [1.604, 3.578, 8.517], [8.796, 1.7, 9.595], [10.389, 3.556, 10.475], [7.931, 5.078, 11.478], [8.26, 9.654, 9.7], [7.276, 10.268, 12.088], [5.743, 4.601, 10.128], [5.783, 9.177, 10.248], [5.848, 6.997, 8.88], [1.526, 3.075, 6.984], [8.261, 9.441, 5.253], [9.656, 2.192, 10.868], [1.726, 1.472, 6.919], [10.167, 6.497, 11.422], [1.174, 6.542, 10.818], [8.939, 3.014, 5.899], [4.393, 4.19, 6.926], [9.164, 0.213, 7.376], [5.529, 4.785, 5.868], [4.255, 0.761, 10.461], [5.599, 0.946, 6.082], [9.341, 0.075, 5.758], [10.376, 9.69, 12.914], [7.541, 5.536, 7.437], [2.897, 3.779, 6.321], [3.896, 2.043, 12.79], [0.413, 10.182, 5.497], [8.28, 0.438, 8.697], [2.05, 7.391, 11.89], [4.138, 5.215, 8.159], [7.196, 8.347, 5.885], [1.864, 5.088, 10.712], [7.739, 7.774, 11.563], [0.655, 9.299, 10.355], [0.782, 10.212, 11.684], [1.644, 8.74, 9.207], [6.175, 6.188, 14.836], [1.435, 9.415, 7.737], [3.192, 10.084, 5.848], [8.231, 4.339, 5.196], [0.256, 1.093, 11.102], [5.116, 2.912, 7.622], [6.744, 0.899, 8.411], [8.547, 6.668, 9.443], [7.1, 5.345, 5.878], [7.702, 2.66, 6.923], [7.386, 6.855, 8.381], [3.147, 8.942, 9.776], [7.171, 6.848, 5.198], [1.466, 3.661, 10.108], [4.896, 5.82, 9.473], [3.203, 1.381, 11.53], [8.989, 2.321, 12.349], [4.458, 9.88, 9.664], [8.61, 6.48, 11.036], [7.253, 9.167, 10.878], [1.708, 10.411, 6.48], [7.702, 8.119, 7.415], [9.097, 1.572, 5.107], [5.059, 5.337, 14.034], [5.831, 4.543, 12.866], [4.488, 10.1, 8.077], [6.295, 1.896, 7.22], [1.293, 7.154, 9.292], [2.299, 0.123, 12.083], [5.653, 8.899, 5.903], [4.717, 10.113, 6.468], [10.487, 3.394, 6.41], [2.409, 2.539, 10.738], [3.665, 7.261, 12.073], [4.163, 6.571, 10.682], [4.701, 6.004, 23.892], [1.584, 9.478, 20.172], [2.45, 4.09, 19.774], [6.14, 9.507, 22.366], [10.129, 2.468, 18.385], [1.063, 1.09, 18.038], [5.782, 8.892, 15.265], [7.663, 0.695, 19.62], [2.52, 7.21, 16.4], [3.631, 5.73, 19.764], [6.273, 2.528, 20.167], [8.879, 4.417, 18.231], [2.26, 6.006, 23.841], [0.89, 2.506, 22.36], [9.952, 9.506, 23.892], [5.025, 0.757, 22.074], [1.122, 5.963, 20.28], [4.135, 2.294, 14.732], [5.254, 2.277, 16.452], [10.274, 7.756, 22.078], [7.653, 8.047, 19.754], [5.026, 7.755, 22.079], [3.551, 0.804, 18.152], [10.276, 4.257, 22.076], [7.13, 1.497, 16.206], [2.26, 2.506, 23.834], [8.774, 2.474, 19.906], [8.806, 4.254, 23.469], [6.143, 2.506, 22.371], [7.433, 4.166, 19.754], [9.952, 6.005, 23.892], [2.269, 0.862, 19.687], [10.444, 3.34, 16.379], [5.026, 4.255, 22.078], [2.301, 0.754, 21.879], [8.713, 1.361, 17.533], [0.891, 6.007, 22.366], [2.26, 9.51, 23.839], [3.553, 4.253, 23.466], [7.511, 2.508, 23.848], [7.554, 4.251, 21.885], [8.802, 9.571, 19.361], [2.419, 7.707, 19.753], [7.183, 7.515, 15.867], [7.553, 0.761, 21.885], [1.006, 2.462, 20.202], [7.552, 7.756, 21.884], [4.701, 9.505, 23.89], [3.554, 0.754, 23.464], [3.241, 3.709, 17.877], [6.14, 6.004, 22.368], [2.346, 2.334, 15.719], [3.555, 7.754, 23.468], [7.51, 9.509, 23.839], [6.42, 9.566, 20.296], [2.303, 4.257, 21.88], [6.364, 0.911, 18.114], [8.805, 7.755, 23.468], [9.954, 2.504, 23.889], [10.274, 0.755, 22.074], [8.766, 6.132, 16.07], [2.461, 9.106, 17.227], [4.701, 2.503, 23.893], [0.901, 4.265, 18.404], [8.459, 0.88, 14.554], [4.871, 2.36, 18.437], [7.511, 6.007, 23.841], [5.868, 4.414, 18.433], [8.669, 8.731, 15.299], [2.303, 7.755, 21.884], [0.89, 9.506, 22.364], [8.806, 0.755, 23.469], [9.743, 9.996, 14.62], [1.683, 5.472, 15.86], [3.59, 0.234, 15.125], [2.908, 8.134, 14.756], [6.094, 1.528, 14.242], [9.081, 6.556, 19.664], [4.234, 4.272, 14.899], [4.367, 8.66, 12.541], [6.745, 7.412, 17.932], [4.277, 7.995, 19.202], [3.964, 6.231, 13.27], [8.913, 4.399, 16.325], [7.591, 3.369, 15.792], [4.238, 6.442, 16.975], [2.219, 0.249, 16.583], [6.633, 2.6, 11.565], [10.466, 5.924, 18.796], [1.838, 3.854, 16.585], [3.589, 2.463, 20.106], [0.67, 10.394, 15.612], [5.11, 6.325, 18.633], [7.384, 1.429, 12.874], [1.186, 7.126, 18.107], [6.456, 6.09, 20.226], [4.272, 9.19, 14.338]]}, "structure_after_r2SCAN": {"cell_angstrom": [10.5, 10.5, 29.0], "elements": "Si O O O O O O O O O Si O Si O O Si Si Si O O O O Si O O O O O Si O O Si O O O Si Si O O O O O O O O Si O Si O O Si Si Si O Si Si Si Si O O Si O O Si O O O Si O O Si O O O Hf Hf Hf O O Hf Hf O O O O Hf O O O Hf O O Hf O O O Hf O O Hf Hf Hf O Hf O O O O Hf O Hf O O O Hf Hf O O O O Hf O Hf O Hf O O O O Hf O O O O O O O Hf O O O O Hf Hf Ti O O O O O O O O O O Ti O O Ti O Ti Ti O O Ta Ta O O Ti", "tags": "1011111110001011000010010010010011111100010010001011111110001100110001112112111111112222111212121212212112212222211121222121221212221121112112221111111111111111111111111", "positions_angstrom": [[6.46, 4.235, 11.527], [1.604, 3.578, 8.517], [8.845, 1.611, 9.676], [10.306, 3.544, 10.478], [7.867, 5.065, 11.384], [8.191, 9.62, 9.662], [7.256, 10.306, 12.05], [5.562, 4.675, 10.268], [5.698, 9.194, 10.288], [5.848, 6.997, 8.88], [1.526, 3.075, 6.984], [8.261, 9.441, 5.253], [9.55, 2.231, 10.995], [1.726, 1.472, 6.919], [10.094, 6.51, 11.486], [1.1, 6.566, 10.869], [8.939, 3.014, 5.899], [4.393, 4.19, 6.926], [9.164, 0.213, 7.376], [5.529, 4.785, 5.868], [4.203, 0.81, 10.459], [5.599, 0.946, 6.082], [9.341, 0.075, 5.758], [10.35, 9.529, 12.948], [7.541, 5.536, 7.437], [2.897, 3.779, 6.321], [3.736, 2.131, 12.761], [0.413, 10.182, 5.497], [8.28, 0.438, 8.697], [1.988, 7.404, 11.944], [4.138, 5.215, 8.159], [7.196, 8.347, 5.885], [1.771, 5.105, 10.692], [7.655, 7.773, 11.544], [0.569, 9.566, 10.307], [0.707, 10.247, 11.774], [1.563, 8.841, 9.249], [5.988, 6.272, 14.943], [1.435, 9.415, 7.737], [3.192, 10.084, 5.848], [8.231, 4.339, 5.196], [0.084, 1.197, 11.595], [5.116, 2.912, 7.622], [6.744, 0.899, 8.411], [8.556, 6.692, 9.438], [7.1, 5.345, 5.878], [7.702, 2.66, 6.923], [7.386, 6.855, 8.381], [3.064, 9.032, 9.814], [7.171, 6.848, 5.198], [1.374, 3.666, 10.098], [4.831, 5.878, 9.477], [3.11, 1.39, 11.511], [8.703, 2.513, 12.363], [4.402, 9.92, 9.668], [8.551, 6.486, 11.03], [7.192, 9.181, 10.857], [1.708, 10.411, 6.48], [7.702, 8.119, 7.415], [9.097, 1.572, 5.107], [5.02, 5.329, 14.039], [6.019, 4.571, 13.024], [4.488, 10.1, 8.077], [6.295, 1.896, 7.22], [1.167, 7.273, 9.392], [2.256, 0.106, 12.085], [5.653, 8.899, 5.903], [4.717, 10.113, 6.468], [10.487, 3.394, 6.41], [2.244, 2.479, 10.705], [3.615, 7.29, 12.058], [4.037, 6.718, 10.588], [4.307, 5.956, 23.873], [1.187, 9.441, 20.145], [2.041, 4.048, 19.746], [5.746, 9.46, 22.346], [9.743, 2.379, 18.373], [0.76, 1.074, 17.992], [5.71, 9.057, 15.407], [7.296, 0.624, 19.621], [2.178, 7.152, 16.344], [3.214, 5.686, 19.736], [5.897, 2.482, 20.159], [8.473, 4.226, 18.19], [1.865, 5.958, 23.821], [0.495, 2.459, 22.341], [9.558, 9.458, 23.872], [4.631, 0.709, 22.055], [0.685, 5.942, 20.237], [3.886, 2.304, 14.713], [4.957, 2.216, 16.441], [9.88, 7.709, 22.058], [7.289, 7.976, 19.77], [4.632, 7.708, 22.059], [3.218, 0.744, 18.133], [9.881, 4.209, 22.057], [6.812, 1.383, 16.182], [1.865, 2.459, 23.814], [8.401, 2.394, 19.908], [8.412, 4.207, 23.45], [5.749, 2.458, 22.351], [7.066, 4.133, 19.734], [9.558, 5.958, 23.872], [1.911, 0.823, 19.664], [10.071, 3.268, 16.35], [4.631, 4.207, 22.058], [1.907, 0.706, 21.859], [8.382, 1.22, 17.528], [0.496, 5.959, 22.346], [1.865, 9.462, 23.819], [3.159, 4.206, 23.447], [7.116, 2.461, 23.828], [7.159, 4.204, 21.866], [8.443, 9.481, 19.37], [1.987, 7.66, 19.72], [7.01, 7.557, 15.973], [7.159, 0.714, 21.866], [0.62, 2.404, 20.176], [7.158, 7.708, 21.865], [4.306, 9.458, 23.87], [3.159, 0.707, 23.444], [2.835, 3.636, 17.86], [5.746, 5.957, 22.348], [2.058, 2.359, 15.607], [3.16, 7.707, 23.448], [7.116, 9.462, 23.819], [6.045, 9.502, 20.272], [1.909, 4.21, 21.86], [6.02, 0.875, 18.112], [8.41, 7.708, 23.448], [9.56, 2.457, 23.87], [9.88, 0.708, 22.054], [8.556, 6.137, 16.396], [2.124, 9.029, 17.205], [4.307, 2.456, 23.873], [0.487, 4.235, 18.378], [8.252, 0.848, 14.52], [4.532, 2.334, 18.427], [7.116, 5.959, 23.821], [5.492, 4.372, 18.439], [8.54, 8.652, 15.282], [1.908, 7.708, 21.864], [0.496, 9.458, 22.345], [8.412, 0.708, 23.449], [9.544, 9.959, 14.564], [1.381, 5.396, 15.801], [3.342, 0.2, 15.145], [2.909, 8.014, 14.78], [5.835, 1.43, 14.204], [8.608, 6.343, 19.634], [4.162, 4.252, 14.844], [4.314, 8.659, 12.618], [6.371, 7.396, 17.96], [3.867, 7.957, 19.205], [3.987, 6.149, 13.124], [8.564, 4.339, 16.315], [7.275, 3.275, 15.756], [3.839, 6.368, 16.989], [1.976, 0.19, 16.584], [6.396, 2.602, 11.543], [10.038, 5.867, 18.696], [1.458, 3.782, 16.544], [3.21, 2.429, 20.08], [0.427, 10.384, 15.583], [4.71, 6.313, 18.65], [7.184, 1.455, 12.868], [0.798, 7.071, 18.056], [6.031, 6.047, 20.225], [4.18, 9.2, 14.415]]}, "run_times": ["melt and quench of 2 cells with the learned potential PET-MAD, 64 runs (169 atoms): 2,321 to 8,262 s each on 4 vCPUs (AMD EPYC, Intel Xeon).", "r²SCAN relaxation, 128 runs (169 atoms): 108 to 1,834 s each on 16 vCPUs (AMD EPYC, Intel Xeon).", "HSE06 single point, 4 runs (169 atoms): 456 to 996 s each on 16 vCPUs (AMD EPYC, Intel Xeon)."]}